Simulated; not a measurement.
{"formula": "LaRhP2", "space_group": "R-3m", "property": "electric field gradients and quadrupole couplings", "method": {"name": "r²SCAN", "program": "dft", "known_error": "In our tests on 74 crystals, 83 quadrupole couplings of various elements lay typically 10% from the measured ones, and within 25% four times in five, though small ones can be far off."}, "notes": ["The gradients are for atoms at rest. Vzz is the tensor's principal value of largest size. A coupling is the size of eQVzz/h, for the isotope's tabulated quadrupole moment Q (Stone, IAEA, INDC(NDS)-0833, 2021)."], "caution": "Some of these results are doubtful; see the notes after them.", "structure": {"cell": {"a": 3.928, "c": 16.813}, "sites": [["La", "3a", 0, 0, 0], ["Rh", "3b", 0, 0, 0.5], ["P", "6c", 0, 0, 0.2243]], "relaxed_in": "r²SCAN", "starting_structure": "a calculated one from the Alexandria database"}, "values": {"sites": {"La": {"Vzz_1e21_V_per_m2": 5.0, "asymmetry": 0.0, "Vzz_axis": "along c", "isotope": "139La", "quadrupole_coupling_size_MHz": 24.9, "highest_NQR_line_MHz": 5.34}, "Rh": {"Vzz_1e21_V_per_m2": -0.86, "asymmetry": 0.0}, "P": {"Vzz_1e21_V_per_m2": 0.28, "asymmetry": 0.0}}}, "ground_state": {"method": "r²SCAN", "program": "dft", "energy_above_hull_meV_per_atom": 90, "magnetic_order": "none"}, "notes_on_the_results": {"notes": ["At Rh and P, a coarser mesh of k-points may change the gradient by up to a quarter, or by 0.04 × 10²¹ V/m² where it is small.", "The remaining notes are on the crystal's structure and ground state.", "The ground state's bands, in r²SCAN, touch or overlap only slightly, and that functional can close a real gap."]}, "run_times": {"this_property": ["r²SCAN single point with electric field gradients (4 atoms, 16,384 k-points): 22 s on 16 vCPUs (AMD EPYC).", "r²SCAN single point with electric field gradients (4 atoms, 5,292 k-points): 21 s on 4 vCPUs (AMD EPYC).", "Together these used 7.3 vCPU-minutes."]}}